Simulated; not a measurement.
{"reaction": "SiHCl3 + HF → SiHFCl2 + HCl", "what": "Exchange of Cl in trichlorosilane (TCS) with HF, in the gas", "about": "Each species is calculated as one uncharged molecule in vacuum, in its lowest form found, whatever its form in a real solid, liquid or vapour. Molecules are chosen to fill series, and some have never been made.", "series": ["Exchange of X in SiHX3 with HF, in the gas", "Exchange of Cl in SiCl3Z with HF, in the gas", "Exchange of Cl in SiHCl3 with a co-reactant, in the gas"], "method": {"program": "The DFT code, in Gaussian basis sets, with all electrons and scalar relativity (X2C).", "structures": "Shapes, conformers and spins were searched with the learned potential OrbMol-v2. The lowest few of each spin were then relaxed in PBE0-D3(BJ), which also gave the harmonic vibrations. That used x2c-TZVPPall on C and H, and the energies' basis on other atoms.", "energies": "Single points on those structures, each with a search for lower electronic states, in x2c-TZVPPall (quadruple zeta from K on) with added diffuse functions, and with no counterpoise correction. Open shells are unrestricted, and so is a singlet where that lowers it. Each species has the spin that is lowest in ωB97M-V, which is the main method. ωB97M(2) is a double hybrid.", "CCSD(T)": "On restricted Hartree–Fock orbitals, in x2c-TZVPPall, plus MP2's change on going to x2c-QZVPPall with added diffuse functions. Hf to Hg instead have cc-pwCVTZ-PP and cc-pwCVQZ-PP, with core potentials. The valence is correlated, with any shells just under it, and the rest is frozen. It isn't extrapolated to a complete basis.", "thermal_terms": "An ideal gas at 1 bar, of rigid rotors with PBE0-D3(BJ)'s unscaled harmonic vibrations. The entropy of modes under about 100 cm⁻¹ is damped by Grimme's formula. Only one conformer counts, so entropies and free energies of floppy molecules are rough. All the methods share these terms, and the spin–orbit shift.", "charges_and_bond_orders": "Intrinsic charges and spin populations come from the DFT code's own form of intrinsic atomic orbitals, and bond orders are Wiberg–Mayer indices in similar orbitals.", "spin_orbit_coupling": "Only degenerate radicals' first-order lowering is counted, from their PBE0 orbitals, or for a free atom from the DFT code's built-in PBE atom."}, "check_against_measurements": "On 30 measured exchange enthalpies (nearly all the mean, per ligand, of replacing all of a centre's halides, methyls or hydrides with HF or water), ωB97M-V is off by a mean of 5 kJ/mol (11%), and passes the marks that were set beforehand. Its changes between like molecules are 19% off, and 58 of the 58 clear ones have the right sign. The other methods' mean errors are PBE0-D3(BJ) 15% on 32, r²SCAN-D4 10% on 32, ωB97M(2) 9.7%, CCSD(T) 7.6%. Cases that the two ωB97M functionals were probably fitted to don't count for those.", "check_of_the_search": "Of 139 random reactions that were searched again, with 2.5 times the effort and other random starts, 0 of 263 species and 2 of 32 saddles came out over 4 kJ/mol lower. The largest fall in a barrier was 41 kJ/mol (13%). The reaction enthalpies moved by a mean of 0.1 kJ/mol (0.04%). That leaves out 1 whose repeat hadn't ended.", "products_less_reactants": {"enthalpy_at_298_K_kJ_per_mol": {"ωB97M-V": -49.2, "PBE0-D3(BJ)": -40.9, "r²SCAN-D4": -51.1, "ωB97M(2)": -49.9, "CCSD(T)": -51.6}, "agreement": "The 5 values agree on its sign. They span 11 kJ/mol, or 22% of ωB97M-V's.", "its_parts_kJ_per_mol": {"ωB97M-V electronic energy": -44.7, "spin–orbit shift": 0.0, "PBE0-D3(BJ) zero-point energy": -3.6, "heating to 298 K": -0.9}, "PBE0-D3(BJ)_entropy_at_298_K_J_per_mol_K": 10, "ωB97M-V_Gibbs_energy_at_1_bar_kJ_per_mol": {"298 K": -52, "500 K": -54, "700 K": -56}, "D3(BJ)_dispersion's_part_of_PBE0's_value_kJ_per_mol": 3.9}, "barrier": {"path": "One step, in the reactant's spin, in which one molecule of the co-reactant binds to the centre, and passes a hydrogen to the leaving ligand's donor atom. No other mechanism was searched, and one may be faster. Any complex of the two reactants isn't calculated here. Where a Lewis acid meets a base such as NH3 or H2O, the barrier from their complex can be higher by 100 kJ/mol or more.", "search": "It's the lowest found in 16 tries with the learned potential OrbMol-v2, refined in PBE0-D3(BJ). It was followed downhill to both sides in PBE0-D3(BJ) too.", "check_against_measurements": "This kind of step is unchecked, as the check had no such case. A check on 9 measured activation energies (of β-hydride elimination from alkyls of B, Al and Ga, and of the decay of SiH4, Si2H6 and GeH4) missed its marks, as only 5 gave a saddle in PBE0. With ωB97M-V added for such saddles, 9 of the same cases give one, and ωB97M-V is off by a mean of 10 kJ/mol (6.3%), and most on Si2H6, whose saddle lies under its products. Its changes between like molecules are 83% off, and too few are clear for a verdict.", "from_the_separate_reactants_to_the_saddle_without_tunnelling": {"enthalpy_at_298_K_kJ_per_mol": {"ωB97M-V": 105.8, "PBE0-D3(BJ)": 102.6, "r²SCAN-D4": 92.0, "ωB97M(2)": 114.8, "CCSD(T)": 119.0}, "agreement": "The 5 values agree on its sign. They span 27 kJ/mol, or 26% of ωB97M-V's.", "its_parts_kJ_per_mol": {"ωB97M-V electronic energy": 112.3, "spin–orbit shift": 0.0, "PBE0-D3(BJ) zero-point energy": -1.4, "heating to 298 K": -5.2}, "PBE0-D3(BJ)_entropy_at_298_K_J_per_mol_K": -132, "ωB97M-V_Gibbs_energy_at_1_bar_kJ_per_mol": {"298 K": 145, "500 K": 173, "700 K": 202}, "D3(BJ)_dispersion's_part_of_PBE0's_value_kJ_per_mol": -4.6}, "saddle_in_PBE0-D3(BJ)": {"imaginary_wavenumber_cm⁻¹": 454, "breaking": [{"bond": "F–H", "length_Å": 1.091, "order": 0.41}, {"bond": "Si–Cl", "length_Å": 2.394, "order": 0.46}], "forming": [{"bond": "Cl–H", "length_Å": 1.598, "order": 0.42}, {"bond": "Si–F", "length_Å": 1.864, "order": 0.35}], "moving_hydrogen's_intrinsic_charge_e": 0.39, "centre's_intrinsic_charge_e": 1.12, "atoms_Å": "Si 0.000 0.000 0.000; H 0.817 -1.175 -0.318; Cl 1.150 1.667 -0.001; Cl 0.200 -0.743 2.267; Cl -1.261 -0.040 -1.622; F -1.415 0.701 0.991; H -1.007 0.234 1.889"}}, "rates": {"method": "Transition-state theory for this one path, with no tunnelling or recrossing, for a free precursor molecule in 100 Pa of the co-reactant. It's capped where the step or its reverse would outrun the collisions of hard spheres 5 Å across. Where the two bind by over about 90 kJ/mol, most of the precursor can be held as their complex, and reacts more slowly than this. It's the forward rate alone, in the high-pressure limit, so a small molecule at a reactor's pressure can be far slower, and a surface far faster. The rates aren't checked against measurements, and an error of 10 kJ/mol changes one 8-fold at 300 °C. The methods share their entropies, whose error can be tenfold too, and isn't in the spread.", "200 °C": {"log10_of_the_rate_per_s": {"ωB97M-V": -8.7, "PBE0-D3(BJ)": -8.4, "r²SCAN-D4": -7.2, "ωB97M(2)": -9.7, "CCSD(T)": -10.2}, "spread_across_methods_in_powers_of_ten": 3.0, "in_ωB97M-V": {"set_by": "the saddle", "ΔH_kJ_per_mol": 105, "log10_of_the_prefactor_of_exp(−ΔH/RT)_per_s": 2.8}}, "300 °C": {"log10_of_the_rate_per_s": {"ωB97M-V": -6.7, "PBE0-D3(BJ)": -6.4, "r²SCAN-D4": -5.4, "ωB97M(2)": -7.5, "CCSD(T)": -7.9}, "spread_across_methods_in_powers_of_ten": 2.5, "in_ωB97M-V": {"set_by": "the saddle", "ΔH_kJ_per_mol": 105, "log10_of_the_prefactor_of_exp(−ΔH/RT)_per_s": 2.9}}, "400 °C": {"log10_of_the_rate_per_s": {"ωB97M-V": -5.2, "PBE0-D3(BJ)": -5.0, "r²SCAN-D4": -4.1, "ωB97M(2)": -5.9, "CCSD(T)": -6.2}, "spread_across_methods_in_powers_of_ten": 2.1, "in_ωB97M-V": {"set_by": "the saddle", "ΔH_kJ_per_mol": 105, "log10_of_the_prefactor_of_exp(−ΔH/RT)_per_s": 2.9}}}, "species": [{"species": "SiHCl3", "name": "trichlorosilane (TCS)", "formula": "HCl3Si", "spin": "singlet", "starts_relaxed": {"by the learned potential": 16, "by DFT, until clearly higher": 3}, "in_PBE0-D3(BJ)": {"bonds_to_the_centre": [{"ligand": "H", "count": 1, "distances_Å": {"Si–H": 1.468}, "bond_order": 0.87, "relaxed_force_constant_N_per_m": 304, "ligand's_intrinsic_charge_e": -0.12}, {"ligand": "Cl", "count": 3, "distances_Å": {"Si–Cl": 2.03}, "bond_order": 0.91, "relaxed_force_constant_N_per_m": 300, "ligand's_intrinsic_charge_e": -0.3}], "angles_degrees": {"Cl–Si–Cl": [109, 110], "Cl–Si–H": [109]}, "centre's_charge_e": {"intrinsic": 1.02, "Bader": 2.89}, "dipole_moment_D": 0.8, "highest_filled_level_eV": -9.41, "orbital_gap_eV": 8.99, "zero_point_energy_kJ_per_mol": 37.0, "entropy_at_298_K_J_per_mol_K": 315, "strongest_harmonic_infrared_bands_[cm⁻¹,km/mol]": [[248, 6], [493, 23], [600, 275], [796, 242], [2303, 48]], "atoms_Å": "Si 0.000 0.000 0.000; H 1.067 -0.808 -0.602; Cl 0.618 1.927 0.159; Cl -0.438 -0.725 1.845; Cl -1.654 -0.085 -1.173"}}, {"species": "HF", "name": "hydrogen fluoride", "formula": "HF", "smiles": "F", "spin": "singlet"}, {"species": "SiHFCl2", "name": "dichlorofluorosilane", "formula": "HCl2FSi", "spin": "singlet", "starts_relaxed": {"by the learned potential": 16, "by DFT, until clearly higher": 3}, "in_PBE0-D3(BJ)": {"bonds_to_the_centre": [{"ligand": "H", "count": 1, "distances_Å": {"Si–H": 1.466}, "bond_order": 0.87, "relaxed_force_constant_N_per_m": 308, "ligand's_intrinsic_charge_e": -0.14}, {"ligand": "F", "count": 1, "distances_Å": {"Si–F": 1.581}, "bond_order": 0.66, "relaxed_force_constant_N_per_m": 560, "ligand's_intrinsic_charge_e": -0.55}, {"ligand": "Cl", "count": 2, "distances_Å": {"Si–Cl": 2.024}, "bond_order": 0.93, "relaxed_force_constant_N_per_m": 310, "ligand's_intrinsic_charge_e": -0.3}], "angles_degrees": {"Cl–Si–Cl": [110], "Cl–Si–F": [108], "Cl–Si–H": [110], "F–Si–H": [109]}, "centre's_charge_e": {"intrinsic": 1.3, "Bader": 3.0}, "dipole_moment_D": 1.03, "highest_filled_level_eV": -9.67, "orbital_gap_eV": 9.48, "zero_point_energy_kJ_per_mol": 40.2, "entropy_at_298_K_J_per_mol_K": 312, "strongest_harmonic_infrared_bands_[cm⁻¹,km/mol]": [[531, 46], [611, 159], [811, 212], [923, 170], [2317, 55]], "atoms_Å": "Si 0.000 0.000 0.000; H 0.374 -1.416 -0.046; F 0.037 0.595 -1.464; Cl 1.310 1.038 1.141; Cl -1.878 0.210 0.724"}}, {"species": "HCl", "name": "hydrogen chloride", "formula": "HCl", "smiles": "Cl", "spin": "singlet"}], "run_times": ["search over shapes, conformers and spins, with the learned potential OrbMol-v2, 4 runs (2 to 5 atoms): 9 to 46 s each on 4 vCPUs (AMD EPYC).", "PBE0-D3(BJ) relaxations and vibrations, in the DFT code, 4 runs (2 to 5 atoms): 4 to 60 s each on 4 vCPUs (AMD EPYC).", "single points in four functionals, with PBE0's charges and bond orders, in the DFT code, 5 runs (2 to 7 atoms): 8 to 24 s each on 4 vCPUs (AMD EPYC).", "CCSD(T) in a triple-zeta basis, and MP2 in a quadruple-zeta one, in the DFT code, 3 runs (5 to 7 atoms): 7 to 19 s each on 8 vCPUs (AMD EPYC).", "CCSD(T) in a triple-zeta basis, and MP2 in a quadruple-zeta one, in the DFT code, 2 runs (2 atoms): 3 s each on 4 vCPUs (AMD EPYC).", "search for the saddle point, with the learned potential OrbMol-v2 (7 atoms): 61 s on 4 vCPUs (Intel Xeon).", "PBE0-D3(BJ) saddle search and vibrations, in the DFT code (7 atoms): 143 s on 4 vCPUs (AMD EPYC)."]}